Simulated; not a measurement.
{"formula": "FrTmHgSe3", "space_group": "Cmcm", "property": "refractive index and optical absorption", "method": {"name": "r²SCAN+rVV10 by independent particles, moved to HSE06's gap, without excitons, local fields, phonons or spin–orbit coupling", "program": "our DFT code", "known_error": "We have no test with 4f electrons held in the core, and in our tests on 54 other crystals with direct gaps over 1.2 eV, it missed the refractive index measured below the gap by 3% on average."}, "notes": ["If p, d or f levels of Hg form a band edge, spin–orbit coupling mixes them, which can shrink the spread between polarisations. The 4f electrons of Tm are held in the core, so every transition from or to them is missing, and the real crystal can absorb light below these onsets.", "The onsets share the error of HSE06's gap. In our tests on six semiconductors with 4f electrons in the core, HSE06's gap was narrower than the measured one, mostly an edge of absorption, by 0.35 eV on average and by up to 0.6.", "The remaining notes are on the crystal's structure and ground state.", "Nearly all the compounds of Fr from which the hull is built are copies of like elements' compounds, so a missing competing phase is likelier than usual.", "Tm is calculated as trivalent, with its 4f electrons held in the core, so their moment and levels are left out. Its PAW file is pslibrary's, regenerated with an added f projector that was set by agreement with VASP.", "Tm's empty 4f level may really lie below the conduction band, and narrow the gap.", "The gap in r²SCAN+rVV10 is typically 20 to 30% too narrow, by our tests.", "With spin–orbit coupling a gap in r²SCAN+rVV10 is usually too narrow, so it needn't be nearer the real one than the gap without.", "The ground state's values with spin–orbit coupling are our DFT code's without it, plus the changes that VASP finds in r²SCAN, since our DFT code can't add it with our PAW files that hold 4f electrons in the core."], "caution": "Some of these results are doubtful; see the notes after them.", "values": {"refractive_index_at_long_wavelengths": 2.44, "electronic_permittivity": 5.97, "refractive_index_at_589_nm": 2.66, "refractive_index_at_589_nm_by_polarisation": {"along a": 2.67, "along b": 2.5, "along c": 2.81}, "birefringence_at_long_wavelengths": 0.216, "birefringence_at_589_nm": 0.313, "abbe_number": null, "onset_of_direct_absorption_at_1_per_μm_eV": 2.36, "onset_above_band_gap_eV": 0.11, "onset_of_direct_absorption_at_10_per_μm_eV": 3.44, "direct_absorption_at_589_nm_per_μm": 0, "efficiency_of_an_ideal_solar_cell_0.5_μm_thick_by_direct_absorption_percent": 15.1}, "structure": {"cell": {"a": 4.192, "b": 16.191, "c": 10.946}, "sites": [["Fr", "4c", 0, 0.2566, 0.25], ["Tm", "4a", 0, 0, 0], ["Hg", "4c", 0, 0.5502, 0.25], ["Se", "4c", 0, 0.9431, 0.25], ["Se", "8f", 0, 0.382, 0.5362]], "relaxed_in": "r²SCAN+rVV10", "starting_structure": "a guess, made by putting other elements into another crystal's structure, with its cell estimated from like compounds, by learned potentials and a fit to DFT's volumes"}, "ground_state": {"method": "r²SCAN+rVV10", "program": "our DFT code", "energy_above_hull_meV_per_atom": 1, "magnetic_order_without_4f_moments": "none"}, "notes_on_the_results": {"notes": ["Every transition is moved up by 0.48 eV, which makes the least direct gap 2.25 eV, as in HSE06. That is also its band gap.", "The transition across r²SCAN+rVV10's least direct gap, at Γ, is allowed: its Kane energy 2|p|²/m is 1.93 eV, as a mean over polarisations (5.8 along a, 0.00 along b and 0.00 along c). Another strong transition lies only 0.12 eV higher, and isn't counted.", "Some polarisation reaches 1 per μm at 2.27 eV, and at 2.56 eV all of them do, a spread of 0.29 eV. By axis, it is first reached at 2.27 eV along a, 2.56 eV along b and 2.39 eV along c.", "Up to 9 eV, the mean ε₂, smoothed by 0.1 eV, has peaks of 8.8 at 4.7 eV and 7.3 at 5.8 eV.", "The mean index rises by 0.2297 from 656 to 486 nm, for an Abbe number of 7.2, which doesn't count, since the crystal absorbs at or near those wavelengths.", "Sunlight (AM1.5G) offers 9.8 mA/cm² above the band gap of 2.25 eV, of which a film 500 nm thick on a mirror, with no reflection at its front, absorbs 8.4. With only the radiative loss of a perfect absorber with that gap, a film's efficiency would be 15.1%.", "Spin–orbit coupling, which is left out, narrows the least direct gap by an estimated 0.10 eV, and may move the onsets by as much.", "The remaining notes are on the crystal's structure and ground state.", "The ground state's band edges weren't searched for again with spin–orbit coupling, so its gap with that may be too wide."]}, "run_times": {"this_property": ["Our DFT code, HSE06 single point with band energies (12 atoms, 24 k-points, bands at 2 k-points): 2.4 min on 32 vCPUs (Intel Xeon).", "Our DFT code, r²SCAN+rVV10 single point with independent-particle optics, 2 runs (12 atoms, 81 k-points): 98 s (1 k-point for the optics, 34 empty bands) and 20 min (75 empty bands, k·p interpolation between the k-points) on 4 vCPUs (Intel Xeon).", "Together these used 2.7 vCPU-hours."]}}